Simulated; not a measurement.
{"formula": "In2Zr3Te6", "space_group": "C2/m", "property": "band gap", "method": {"name": "HSE06, without phonons or spin–orbit coupling, but for the values that name the coupling", "program": "dft", "known_error": "In our tests HSE06 closed several narrow gaps, of up to 0.3 eV, and an optical one of 0.75 eV. A zero can also be false where the real crystal has a lower symmetry."}, "notes": ["The calculation keeps the crystal's symmetry, so it could miss a gap that needs orbitals or charges to order, or atoms to pair."], "values": {"band_gap_eV": 0.0, "band_gap_with_spin_orbit_eV": 0.0}, "structure": {"cell": {"a": 6.933, "b": 12.025, "c": 8.436, "beta": 106}, "sites": [["In", "4g", 0, 0.1657, 0], ["Zr", "2c", 0, 0, 0.5], ["Zr", "4h", 0, 0.331, 0.5], ["Te", "4i", 0.2619, 0, 0.2793], ["Te", "8j", 0.2421, 0.1655, 0.7216]], "relaxed_in": "r²SCAN+rVV10", "starting_structure": "a calculated one from the Alexandria database"}, "ground_state": {"method": "r²SCAN+rVV10", "program": "dft", "energy_above_hull_meV_per_atom": 54, "band_gap_eV": 0.0, "band_gap_with_spin_orbit_eV": 0.0, "magnetic_order": "none"}, "notes_on_the_results": {"notes": ["When HSE06 is made self-consistent with spin–orbit coupling, there is still no gap."]}, "run_times": {"this_property": ["HSE06 single point with band energies (11 atoms, 48 k-points, bands at 7 k-points): 2.8 min on 16 vCPUs (AMD EPYC).", "r²SCAN+SOC single point with band energies (11 atoms, 80 k-points, with a search for the band edges over many further k-points): 26 s on 16 vCPUs (AMD EPYC).", "HSE06+SOC single point with band energies (11 atoms, 48 k-points, bands at 5 k-points): 3.2 min on 32 vCPUs (AMD EPYC).", "r²SCAN single point (11 atoms, 30 k-points): 12 s on 4 vCPUs (AMD EPYC).", "r²SCAN single point (11 atoms, 240 k-points): 14 s on 16 vCPUs (Intel Xeon).", "r²SCAN single point with band energies (11 atoms, 180 k-points, bands at 205 k-points): 18 s on 16 vCPUs (AMD EPYC).", "Together these used 2.8 vCPU-hours."]}}